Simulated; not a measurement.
{"formula": "Sc6As2TeS3", "space_group": "C2/m", "property": "band gap", "method": {"name": "HSE06, without phonons or spin–orbit coupling, but for the values that name the coupling", "program": "dft", "known_error": "In our tests HSE06 closed several narrow gaps, of up to 0.3 eV, and an optical one of 0.75 eV. A zero can also be false where the real crystal has a lower symmetry."}, "notes": ["The calculation keeps the crystal's symmetry, so it could miss a gap that needs orbitals or charges to order, or atoms to pair."], "structure": {"cell": {"a": 16.688, "b": 3.818, "c": 7.689, "beta": 103.25}, "sites": [["Sc", "4i", 0.1671, 0, 0.5833], ["Sc", "4i", 0.1782, 0, 0.091], ["Sc", "4i", 0.5003, 0, 0.2831], ["As", "4i", 0.3333, 0, 0.6674], ["Te", "2a", 0, 0, 0], ["S", "2c", 0, 0, 0.5], ["S", "4i", 0.3364, 0, 0.1677]], "relaxed_in": "r²SCAN", "starting_structure": "a calculated one from the Alexandria database"}, "values": {"band_gap_eV": 0.0, "band_gap_with_spin_orbit_eV": 0.0}, "ground_state": {"method": "r²SCAN", "program": "dft", "energy_above_hull_meV_per_atom": 54, "band_gap_eV": 0.0, "band_gap_with_spin_orbit_eV": 0.0, "magnetic_order": "none"}, "notes_on_the_results": {"notes": ["When HSE06 is made self-consistent with spin–orbit coupling, there is still no gap."]}, "run_times": {"this_property": ["HSE06 single point with band energies (12 atoms, 80 k-points, bands at 12 k-points): 43 s on 16 vCPUs (AMD EPYC).", "r²SCAN+SOC single point with band energies (12 atoms, 135 k-points, with a search for the band edges over many further k-points): 29 s on 16 vCPUs (AMD EPYC).", "HSE06+SOC single point with band energies (12 atoms, 80 k-points, bands at 3 k-points): 3.0 min on 32 vCPUs (AMD EPYC).", "Together these used 1.9 vCPU-hours."]}}